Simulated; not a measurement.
{"formula": "KErW2O8", "space_group": "C2/c", "property": "electric field gradients and quadrupole couplings", "method": {"name": "r²SCAN", "program": "our DFT code", "known_error": "In our tests on 74 crystals, 83 quadrupole couplings of various elements lay typically 10% from the measured ones, and within 25% four times in five, though small ones can be far off."}, "notes": ["The gradients are for atoms at rest. Vzz is the tensor's principal value of largest size. A coupling is the size of eQVzz/h, for the isotope's tabulated quadrupole moment Q (Stone, IAEA, INDC(NDS)-0833, 2021). A site's number counts its element's sites in the structure's order.", "Spin–orbit coupling is left out, which can move the gradients at and beside W. In our tests it moved some heavy elements' by next to nothing, and Bi's in Bi₂Se₃ by over half.", "We haven't compared a gradient at W with measurement, so the known error doesn't cover it.", "Any hyperfine field from the 4f moments of Er is left out.", "The remaining notes are on the crystal's structure and ground state.", "Er is calculated as trivalent, with its 4f electrons held in the core, so their moment and levels are left out. Its PAW file is pslibrary's, regenerated with an added f projector that was set by agreement with VASP.", "The gap in r²SCAN is usually too narrow, but the 4f levels that are left out, above all Pr's and Tb's, can really lie inside a wide gap, and make the real one narrower still.", "The ground state's values with spin–orbit coupling are our DFT code's without it, plus the changes that VASP finds in r²SCAN, since our DFT code can't add it with our PAW files that hold 4f electrons in the core."], "caution": "Some of these results are doubtful; see the notes after them.", "values": {"sites": {"K": {"Vzz_1e21_V_per_m2": 0.77, "asymmetry": 0.09, "Vzz_axis": "along c", "isotope": "39K", "quadrupole_coupling_size_MHz": 1.12, "highest_NQR_line_MHz": 0.561}, "Er": {"Vzz_1e21_V_per_m2": null}, "W": {"Vzz_1e21_V_per_m2": 29.8, "asymmetry": 0.82}, "O1": {"Vzz_1e21_V_per_m2": -2.39, "asymmetry": 0.7, "isotope": "17O", "quadrupole_coupling_size_MHz": 1.48, "highest_NQR_line_MHz": 0.412}, "O2": {"Vzz_1e21_V_per_m2": -1.85, "asymmetry": 0.6, "isotope": "17O", "quadrupole_coupling_size_MHz": 1.14, "highest_NQR_line_MHz": 0.323}, "O3": {"Vzz_1e21_V_per_m2": 2.77, "asymmetry": 0.35, "isotope": "17O", "quadrupole_coupling_size_MHz": 1.71, "highest_NQR_line_MHz": 0.502}, "O4": {"Vzz_1e21_V_per_m2": -3.18, "asymmetry": 0.53, "isotope": "17O", "quadrupole_coupling_size_MHz": 1.97, "highest_NQR_line_MHz": 0.564}}}, "structure": {"cell": {"a": 10.614, "b": 10.287, "c": 7.516, "beta": 130.8}, "sites": [["K", "4e", 0, 0.2006, 0.25], ["Er", "4e", 0, 0.7722, 0.25], ["W", "8f", 0.1974, 0.5005, 0.7361], ["O", "8f", 0.0232, 0.391, 0.9692], ["O", "8f", 0.125, 0.0825, 0.6885], ["O", "8f", 0.1918, 0.4236, 0.4443], ["O", "8f", 0.2235, 0.1579, 0.1231]], "relaxed_in": "r²SCAN", "starting_structure": "a calculated one from the Materials Project"}, "ground_state": {"method": "r²SCAN", "program": "our DFT code", "energy_above_hull_meV_per_atom": 0, "magnetic_order_without_4f_moments": "none"}, "notes_on_the_results": {"notes": ["In 10²¹ V/m², Vzz comes out as +15.6 (asymmetry 0.10) at Er. That isn't given as a value, since the 4f electrons are frozen as a round shell, which leaves out their own gradient.", "Where the asymmetry is near 1, Vzz's sign and axis say little."]}, "run_times": {"this_property": ["Our DFT code, r²SCAN single point with electric field gradients (24 atoms, 5×5×5 k-mesh): 14 s on 16 vCPUs (AMD EPYC)."]}}